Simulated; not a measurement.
{"formula": "La3YO6", "space_group": "R-3", "property": "pair of antisites", "of": {"defect": "La and Y on each other's sites", "charge": 0}, "method": {"name": "r²SCAN supercell, relaxed in a fixed cell", "program": "dft", "known_error": "It wasn't checked against measurement; in seven tests a larger cell changed it by up to 0.34 eV, and may change it by more where the two atoms aren't neighbours or leave their sites."}, "notes": ["Two nearby atoms of unlike elements, from among La and Y, were exchanged in a supercell of 60 atoms that repeats every 10.1 Å, and all atoms were relaxed in the fixed cell.", "Only the neutral defect was calculated, though in a crystal with a gap a charged one may cost less.", "An element's sites are numbered in the order in which the structure lists them.", "The remaining notes are on the crystal's structure and ground state.", "The gap in r²SCAN is typically 20 to 30% too narrow, by our tests."], "caution": "The crystal's structure or ground state is in some doubt; see the notes after the results.", "structure": {"cell": {"a": 10.145, "c": 11.787}, "sites": [["La", "18f", 0.0384, 0.2661, 0.2089], ["Y", "3a", 0, 0, 0], ["Y", "3b", 0, 0, 0.5], ["O", "18f", 0.0274, 0.1845, 0.8776], ["O", "18f", 0.0303, 0.2121, 0.4056]], "relaxed_in": "r²SCAN", "starting_structure": "a calculated one from the Alexandria database"}, "values": {"energy_to_exchange_two_nearby_atoms_eV": 0.36}, "ground_state": {"method": "r²SCAN", "program": "dft", "energy_above_hull_meV_per_atom": 4, "magnetic_order": "none"}, "notes_on_the_results": {"notes": ["The cheapest pair is La–Y2 (3.68 Å), whose exchange takes 0.36 eV.", "The mean distance to the atoms that were nearest to each site goes from 2.45 to 2.33 Å with Y on La's site (6 O) and from 2.30 to 2.42 Å with La on Y2's site (6 O).", "The crystal's gap in r²SCAN is 4.32 eV, and the swap leaves no level deep in it, and no free electrons or holes.", "A learned potential (PET-OMat) gave DFT its first guesses, and found no other low minimum by pushing the atoms around this pair, leaving aside any in which it goes back. Also relaxed: La–Y1 (3.53 Å), 0.42 eV higher.", "The remaining notes are on the crystal's structure and ground state.", "Learned potentials relaxed some other structures of this formula and put them higher, and DFT didn't calculate them, so one may still be lower."]}, "run_times": {"this_property": ["The learned potential PET-OMat, relaxations of a supercell with an antisite pair (60 atoms, 2 defect positions): 25 s on 16 vCPUs (AMD EPYC).", "r²SCAN relaxation in a fixed cell, 3 runs (60 atoms, 9 k-points): from 33 s (4 steps) to 36 s (5 steps) on 16 vCPUs (AMD EPYC), summing to 1.8 min.", "r²SCAN single point, 5 runs (60 atoms): from 40 s (18 k-points) to 50 s (9 k-points, spin-polarised) on 16 vCPUs (AMD EPYC), summing to 3.8 min.", "r²SCAN single point, 2 runs (20 atoms): 12 s (27 k-points) and 18 s (54 k-points) on 4 vCPUs (AMD EPYC).", "Together these used 97 vCPU-minutes.", "Its runs, timed or not, include those on the perfect crystal."]}}